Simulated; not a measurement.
{"formula": "K2CuNiF6", "space_group": "P4/mbm", "property": "altermagnetism and spin splitting", "method": {"name": "r²SCAN+U (U = 3 eV on Cu and 2.4 eV on Ni)", "program": "dft", "known_error": "Its classing of a given order agreed with a second analysis for all 137 antiferromagnets in our tests, and r²SCAN overstated the largest splitting by 40% in the one metal that we set against photoemission (Yang et al., arXiv:2405.12575)."}, "notes": ["In the calculated order, spins are opposed in all of the Cu–Ni pairs at 4.00 Å and in all of the Cu–Cu pairs at 4.04 Å. The real crystal's pattern can be another.", "An element's sites are numbered as they come in the structure.", "The remaining notes are on the crystal's structure and ground state.", "In our tests on five chlorides and bromides, the gap in r²SCAN with a U was up to 1.5 eV too narrow. We have tested no fluoride, whose gap may be several eV too narrow.", "r²SCAN+U can choose the wrong magnetic order, or give one to a crystal that really has none.", "Where Cu is beyond divalent, the gap and the moments can be false: r²SCAN with a U gave both to LaCuO₃, whose films are paramagnetic metals (Wang et al., arXiv:2504.07369, 2025).", "With a U, an order of the d orbitals can distort a crystal far more than it really does."], "values": {"is_altermagnet": true, "largest_spin_moment_within_a_sphere_μB": 1.73, "wave_type": "d", "mean_splitting_in_the_top_1_eV_of_filled_states_eV": 0.027, "mean_splitting_in_the_bottom_1_eV_of_empty_states_eV": 0.019, "largest_splitting_in_those_filled_states_eV": 0.295, "is_clearly_below_other_sorts_of_order": true, "best_other_order_less_best_altermagnet_meV_per_magnetic_atom": 10.0}, "structure": {"cell": {"a": 5.715, "c": 7.993}, "sites": [["K", "4e", 0, 0, 0.2499], ["Cu", "2c", 0, 0.5, 0.5], ["Ni", "2d", 0, 0.5, 0], ["F", "4f", 0, 0.5, 0.2491], ["F", "4g", 0.25, 0.75, 0], ["F", "4h", 0.2315, 0.7315, 0.5]], "relaxed_in": "r²SCAN+U (U = 3 eV on Cu and 2.4 eV on Ni)", "starting_structure": "a calculated one, made by putting other elements into a structure from the Materials Project or the Crystallography Open Database and relaxing it with the learned potential PET-OMat"}, "ground_state": {"method": "r²SCAN+U", "program": "dft", "energy_above_hull_meV_per_atom": 2, "magnetic_order": "antiferromagnetic"}, "notes_on_the_results": {"notes": ["It is an altermagnet, of d-wave type. No translation or inversion takes one spin's atoms to the other's, but a fourfold rotation does. So the two spins' bands are split, with a sign that changes across two surfaces through Γ. Of the orders that were searched, the best that isn't an altermagnet lies 48 meV per Cu or Ni atom higher. An order that alternates from cell to cell is no altermagnet. For each of the 5 distinct ways to double the cell, the one that is most like this order was also run, with no atom moved from this order's own relaxed structure. The lowest of those, which alternates across the (110) planes, lies 10 meV per Cu or Ni atom higher. The energy that is given for the best other order counts the lowest of the doubled cells too.", "The splittings leave out spin–orbit coupling, and are between each band and the same band of the other spin at its k-point. A mean splitting is over a mesh of 251 k-points that is skewed to keep off the planes where symmetry allows no splitting. The largest splitting found in the top 1 eV of the filled states is 0.29 eV, between −0.50 and −0.20 eV from the valence top, at a point near k = (0.24, 0.22, 0.46). Bands are paired in order of energy, which understates a splitting where they cross. Here k is in the reciprocal axes of the conventional cell.", "Its class and wave type belong to the distorted crystal, and can be others in space group P4/mmm, with which the relaxation began.", "The remaining notes are on the crystal's structure and ground state.", "The crystal's relaxation began in space group P4/mmm with 10 atoms in the primitive cell, and didn't keep that symmetry."]}, "run_times": {"this_property": ["r²SCAN+U single point with band energies (20 atoms, 150 k-points, bands at 125 k-points, spin-polarised): 2.3 min on 16 vCPUs (Intel Xeon).", "r²SCAN+U single point, 6 runs (spin-polarised): from 28 s (20 atoms, 128 k-points) to 92 s (40 atoms, 64 k-points) on 16 vCPUs (Intel Xeon), summing to 6.9 min.", "Together these used 2.4 vCPU-hours."]}}